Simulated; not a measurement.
{"molecule": "BMe2(NEt2)", "what": "The cross section and rate for the ionisation of (diethylamino)dimethylborane by electrons, with its polarisability, in the gas", "formula": "C6H16BN", "ligands": {"Me": "methyl", "NEt2": "diethylamido"}, "about": "Each species is calculated as one molecule in vacuum, in its lowest form found. Molecules are chosen to fill series, and some have never been made.", "series": ["The ions of MMe2(NEt2), in the gas", "The ions of B(NEt2)X2, in the gas", "The ions of BMe2X, in the gas"], "method": {"structure": "The lowest form found of the neutral, a singlet, from starts that the learned potential OrbMol-v2 proposed. It was relaxed in ωB97X-D3(BJ), in PySCF.", "cross_section": "The binary-encounter-Bethe (BEB) model of Kim and Rudd (Phys. Rev. A 50, 3954), a formula with no fitted constant, on the binding and kinetic energies of Hartree–Fock orbitals from PySCF 2.15.1. Those are in def2-TZVP. The level with the largest share (99%) of the orbital that ωB97X-D3(BJ)'s ion lacks is moved to ωB97M-V's vertical ionisation energy, as is any that lies above that, and the others keep Hartree–Fock's energies, which are often too deep. The rates depend strongly on those levels, so they're rougher than the peak. It's the total over all the ions that a collision gives, but leaves out excitation followed by autoionisation. Orbitals of like energies are listed together.", "on_G₀W₀'s_levels": "The same sum, on ωB97X-D3(BJ)'s orbitals in that basis, with their binding energies from PySCF's G₀W₀ (density-fitted, by analytic continuation), and with no level moved. Each estimates a band of the photoelectron spectrum, without spin–orbit coupling, though beyond about 20 eV a real band often breaks up into satellites. Levels that DFT puts deeper than 40 eV only keep DFT's energies, and are marked so. A level's make-up is Löwdin's, in the free atoms' orbitals.", "dipole_and_polarisability": "ωB97M-V without its VV10 term, in PySCF, with all electrons in x2c-TZVPPall and diffuse functions. The polarisability is the electronic part alone, from the dipole in small static fields."}, "checks_against_measurements": ["On 13 measured peak cross sections of main-group molecules (etchants, CO2 and halides of Si, Ga, Ge and Sn), BEB on Hartree–Fock's levels is off by a mean of 1.54 Å² (20.6%), and it misses the limits that were set beforehand (20% in values, 50% in their differences, and 85% of those with the right sign). Its mean signed error is -9.8%, and its largest is 3.71 Å². Its differences between related molecules are 38% off, and 10 of the 11 that are clearly not zero have the right sign. On those 13, BEB on G₀W₀'s levels is off by 22.7%, and misses the limits too. On 7 more (alcohols, oxides of nitrogen and C2H2), which are too few to judge, the two are off by 12.5% and 20.6%, or 16.1% and 19.5% with a rough value for SiMe4.", "The rates, and the cross sections away from the peak, aren't checked.", "On 240 measured photoelectron bands up to 20 eV, of 50 small closed-shell molecules with no metal (matched in order), G₀W₀ is off by a mean of 0.24 eV (1.6%) and at most 1.0 eV, which passes the limit of 3% that was set beforehand. On 58 measured first bands of closed shells, many with heavy atoms, G₀W₀ is off by a mean of 0.15 eV (1.3%) and at most 0.5 eV, which passes the limit of 3% that was set beforehand. Radicals' aren't checked.", "On 16 measured polarisabilities (of hydrides, halides, three metallocenes and OsO4), ωB97M-V is off by a mean of 0.31 Å³ (3.6%), which passes the limit of 6% that was set beforehand, as do its trends. It had no case like this one, so this counts as unchecked."], "vertical_ionisation_energy_eV": {"ωB97M-V": 8.72, "PBE0-D3(BJ)": 8.54, "r²SCAN-D4": 8.42, "B2GP-PLYP-D3(BJ)": 8.73, "CCSD(T)": 8.84}, "Hartree–Fock_orbitals_[binding_eV,kinetic_eV,electrons]": [[9.9, 42.1, 2, "moved to the ionisation energy"], [11.6, 34.6, 2], [12.6, 35.0, 2], [13.1, 30.3, 2], [13.5, 30.0, 2], [13.9, 30.3, 4], [14.1, 27.7, 4], [14.7, 27.3, 4], [15.2, 27.2, 2], [15.4, 30.5, 2], [16.2, 28.2, 4], [17.4, 28.9, 2], [18.6, 30.7, 2], [22.0, 37.3, 2], [23.2, 35.5, 2], [24.7, 33.6, 2], [25.6, 33.9, 2], [26.6, 37.6, 2], [27.9, 36.2, 2], [32.9, 46.4, 2], [205.9, 296.6, 2], [305.2, 435.9, 12], [422.8, 601.8, 2]], "BEB_cross_section_Å²": {"10 eV": 0.198, "12 eV": 0.547, "15 eV": 1.91, "20 eV": 6.41, "30 eV": 13.2, "50 eV": 19.0, "70 eV": 20.4, "100 eV": 19.9, "200 eV": 15.8, "500 eV": 9.24, "1000 eV": 5.59}, "its_peak": {"eV": 76, "Å²": 20.4}, "BEB_rate_coefficient_for_Maxwellian_electrons_m³_per_s": {"kT = 2 eV": {"value": 3.8e-16, "with_the_methods'_highest_and_lowest_ionisation_energies": [3.6e-16, 4.3e-16]}, "kT = 3 eV": {"value": 3.2e-15, "with_the_methods'_highest_and_lowest_ionisation_energies": [3.1e-15, 3.4e-15]}, "kT = 5 eV": {"value": 2.3e-14, "with_the_methods'_highest_and_lowest_ionisation_energies": [2.3e-14, 2.3e-14]}, "kT = 10 eV": {"value": 1.3e-13, "with_the_methods'_highest_and_lowest_ionisation_energies": [1.3e-13, 1.3e-13]}}, "on_G₀W₀'s_levels": {"G₀W₀_levels_[binding_eV,kinetic_eV,electrons,make-up]": [[9.1, 42.9, 2, "60% N 2p"], [10.7, 35.1, 2, "62% C 2p"], [11.8, 36.2, 2, "45% C 2p, 29% H 1s"], [12.4, 30.8, 2, "49% C 2p, 46% H 1s"], [12.7, 30.6, 2, "56% C 2p, 36% H 1s"], [13.2, 30.0, 6, "62% C 2p, 33% H 1s"], [13.3, 28.5, 2, "56% C 2p, 38% H 1s"], [13.9, 28.2, 4, "60% C 2p, 32% H 1s"], [14.3, 27.6, 2, "60% C 2p, 27% H 1s"], [14.3, 30.8, 2, "58% C 2p, 21% H 1s"], [15.1, 29.1, 4, "60% C 2p, 24% H 1s"], [16.1, 29.6, 2, "54% C 2p, 21% N 2p"], [17.1, 30.6, 2, "48% C 2p, 21% H 1s"], [19.7, 38.2, 2, "28% H 1s, 25% C 2s"], [20.8, 36.6, 2, "37% C 2s, 32% H 1s"], [21.7, 34.3, 2, "48% C 2s, 34% H 1s"], [22.4, 34.5, 2, "47% C 2s, 33% H 1s"], [23.3, 38.7, 2, "44% C 2s, 26% H 1s"], [24.4, 37.1, 2, "57% C 2s, 25% H 1s"], [28.0, 46.8, 2, "41% N 2s, 26% C 2s"], [185.5, 296.1, 2, "99% B 1s", "DFT's"], [279.3, 435.5, 12, "99% C 1s", "DFT's"], [391.9, 601.3, 2, "100% N 1s", "DFT's"]], "BEB_cross_section_Å²": {"10 eV": 0.13, "12 eV": 0.57, "15 eV": 2.64, "20 eV": 7.86, "30 eV": 15.4, "50 eV": 21.5, "70 eV": 22.7, "100 eV": 22.0, "200 eV": 17.3, "500 eV": 10.0, "1000 eV": 6.06}, "its_peak": {"eV": 72, "Å²": 22.7}, "BEB_rate_coefficient_for_Maxwellian_electrons_m³_per_s": {"kT = 2 eV": 4.4e-16, "kT = 3 eV": 3.9e-15, "kT = 5 eV": 2.8e-14, "kT = 10 eV": 1.5e-13}, "agreement": "Its first level, at 9.06 eV, is 4% above ωB97M-V's vertical ionisation energy. Its peak is 11% above that on Hartree–Fock's levels, and its rate at kT = 3 eV is 21% above theirs."}, "in_ωB97M-V": {"dipole_moment_D": 1.35, "mean_polarisability_Å³": 14.8}, "atoms_in_ωB97X-D3(BJ)_Å": "B 0.000 0.000 0.000; C -0.393 0.867 1.275; H -1.148 0.320 1.869; H 0.474 1.004 1.941; H -0.812 1.862 1.061; C 1.174 -1.061 0.158; H 1.144 -1.915 -0.534; H 1.204 -1.461 1.185; H 2.145 -0.554 0.005; C -1.166 -1.851 -2.601; C -0.330 -0.583 -2.433; N -0.672 0.166 -1.225; C -1.779 1.105 -1.407; C -1.325 2.464 -1.933; H -0.987 -2.543 -1.764; H -2.242 -1.618 -2.620; H -0.915 -2.370 -3.541; H 0.738 -0.838 -2.411; H -0.467 0.074 -3.309; H -2.511 0.659 -2.102; H -2.308 1.229 -0.452; H -0.787 2.362 -2.889; H -0.643 2.946 -1.215; H -2.185 3.134 -2.098", "run_times": ["ωB97X-D3(BJ) relaxations of a neutral species, with its vibrations, and its single points in four functionals and with spin–orbit coupling, and its ions at that structure, its Hartree–Fock orbitals and its dipole in small fields, in PySCF (24 atoms): 859 s on 8 vCPUs (AMD EPYC).", "ωB97X-D3(BJ) single points of a neutral and its cation, with the neutral's Hartree–Fock orbitals and G0W0 levels, in PySCF (24 atoms): 119 s on 8 vCPUs (AMD EPYC)."]}